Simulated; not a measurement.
{"formula": "Ca2AsH", "space_group": "P4/nmm", "property": "effective masses", "method": {"name": "r²SCAN without spin–orbit coupling or phonons, as the bare bands' conductivity masses, averaged over each edge's carriers at 300 K", "program": "The DFT code and BoltzTraP2 26.3.1", "known_error": "In our tests against HSE06 with spin–orbit coupling, r²SCAN's mean masses were 8% off for the electrons of 12 semiconductors and 13% off for the holes of nine, which were mostly too light."}, "notes": ["A carrier's mass is the harmonic mean over directions.", "The distance to the next band is the least at one k-point, among the states within 0.1 eV of the edge.", "Coordinates of k are in the reciprocal axes of the conventional cell.", "The remaining notes are on the crystal's structure and ground state.", "The gap in r²SCAN is typically 20 to 30% too narrow, by our tests."], "values": {"electron_mass_mₑ": 0.6, "electron_masses_by_direction_mₑ": {"in the ab plane": 0.71, "along c": 0.47}, "electron_density_of_states_mass_mₑ": 0.97, "effective_density_of_conduction_states_at_300_K_per_cm3": 2.4e+19, "conduction_bottom_at": "M", "distance_to_the_next_conduction_band_eV": 0.0, "hole_mass_mₑ": 0.57, "hole_masses_by_direction_mₑ": {"in the ab plane": 1.4, "along c": 0.26}, "hole_density_of_states_mass_mₑ": 1.3, "effective_density_of_valence_states_at_300_K_per_cm3": 3.5e+19, "valence_top_at": "near k = (0.04, 0.04, 0.5)", "distance_to_the_next_valence_band_eV": 0.23}, "structure": {"origin_choice": 2, "cell": {"a": 4.401, "c": 8.214}, "sites": [["Ca", "2a", 0.75, 0.25, 0], ["Ca", "2c", 0.25, 0.25, 0.359], ["As", "2c", 0.25, 0.25, 0.7239], ["H", "2c", 0.25, 0.25, 0.0885]], "relaxed_in": "r²SCAN", "starting_structure": "a calculated one from the Alexandria database"}, "ground_state": {"method": "r²SCAN", "program": "dft", "energy_above_hull_meV_per_atom": 21, "magnetic_order": "none"}, "notes_on_the_results": {"notes": ["Two bands meet at the conduction bottom, to within 5 meV.", "The remaining notes are on the crystal's structure and ground state.", "The crystal lies 21 meV per atom above another structure of this formula, one built by analogy with a form of Ti₂AsH, in space group Cmcm."]}, "run_times": {"this_property": ["r²SCAN single point with band energies, 4 runs (8 atoms, 75 k-points): from 4 s (bands at 1 k-point) to 10 s (bands at 142 k-points) on 4 vCPUs (AMD EPYC), summing to 28 s.", "r²SCAN single point with band energies, 3 runs (8 atoms, 75 k-points): from 5 s (bands at 194 k-points) to 5 s (bands at 320 k-points) on 16 vCPUs (AMD EPYC), summing to 15 s.", "BoltzTraP2, band interpolation and Boltzmann transport (8 atoms, 5 bands, 449 irreducible k-points): 21 s on 4 vCPUs (AMD EPYC).", "Together these used 7.3 vCPU-minutes."]}}